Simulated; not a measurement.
{"formula": "TaW2", "space_group": "C2/m", "property": "orbital make-up of the electronic states", "method": {"name": "r²SCAN, with Löwdin's projections of the states", "program": "our DFT code", "known_error": "In our tests on 61 crystals, our DFT code and VASP agreed within 0.05 eV on a centre and 1 point on a share nine times in ten, but another choice of orbitals often changes a share by 10 to 60% of itself, and typically moves a centre by 0.1 eV, or by 0.3 for an early metal's d and 0.7 for a metal's p."}, "notes": ["Our DFT code projects the states on free atoms' orbitals, made orthogonal by Löwdin's method, and our own script averages over energy, so counts and shares are approximate.", "A shell's centre is the mean energy of the middle 80% of its filled states, over all its element's atoms, and its marks are the means around their 10% and 90% points. Its count includes its share of the bonds, so a formally empty shell has one too.", "Energies are from the Fermi level, and states are counted down to −17 eV. A shell may have gaps between its marks, so its centre is a mean and needn't be a level. Weight in a distant band can pull a mark far out, and the centre too.", "Densities of states are of both spins, and are converged to about 5%, except beside narrow peaks and in dips. Those at the Fermi level are averaged over about 0.1 eV, so beside a steep edge they take in its tail.", "The rest of the states lies in shells that aren't named, such as most elements' outer s, or in no orbital, as between the atoms. Most metals' empty p shells aren't projected on, so their neighbours' counts and shares take in part of that weight.", "These states are calculated without spin–orbit coupling, which would split Ta 5d and W 5d."], "caution": "The crystal's structure or ground state is in some doubt; see the notes after the results.", "structure": {"cell": {"a": 10.163, "b": 3.196, "c": 6.43, "beta": 108.78}, "sites": [["Ta", "4i", 0.1644, 0, 0.0854], ["W", "4i", 0.1647, 0, 0.5798], ["W", "4i", 0.4998, 0, 0.2558]], "relaxed_in": "r²SCAN", "starting_structure": "a calculated one from the Alexandria database"}, "values": {"filled_shells": {"Ta 5d": {"electrons_per_atom": 4.0, "centre_eV": -2.25, "lower_mark_eV": -4.6, "upper_mark_eV": -0.6}, "W 5d": {"electrons_per_atom": 5.0, "centre_eV": -2.51, "lower_mark_eV": -4.7, "upper_mark_eV": -0.8}}, "states_at_the_fermi_level_per_eV_per_atom": 0.39, "mean_states_per_eV_per_atom_in_ranges_from_the_fermi_level": {"−1.5 to 0 eV": 1.07, "−0.3 to 0 eV": 0.52, "0 to 0.3 eV": 0.34, "0 to 1.5 eV": 0.4}, "shares_at_the_fermi_level_percent": {"W 5d": 47, "Ta 5d": 30, "the rest": 23}, "states_at_the_fermi_level_per_eV_per_atom_of_its_element": {"Ta 5d": 0.35, "W 5d": 0.28}}, "ground_state": {"method": "r²SCAN", "program": "our DFT code", "energy_above_hull_meV_per_atom": 24, "magnetic_order": "none"}, "notes_on_the_results": {"notes": ["Within 1.5 eV of the Fermi level the density of states, per eV and atom and averaged over about 0.1 eV, is highest (1.60) at −1.15 eV. It stays above half of that from −2.83 to −0.48 eV, which reaches beyond those 1.5 eV. Within 1.5 eV of the Fermi level it is lowest (0.32) at +0.25 eV.", "The remaining notes are on the crystal's structure and ground state.", "The crystal lies 24 meV per atom above another structure of this formula, one from OQMD in space group I4/mmm."]}, "run_times": {"this_property": ["Our DFT code, r²SCAN single point with density of states (6 atoms, 864 k-points, 5,324-point k-mesh for the density of states): 54 s on 16 vCPUs (Intel Xeon)."]}}